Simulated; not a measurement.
{"formula": "C18H13N3O", "space_group": "P-1", "property": "electric field gradients and quadrupole couplings", "method": {"name": "r²SCAN+rVV10", "program": "dft", "known_error": "In our tests on 74 crystals, 83 quadrupole couplings of various elements lay typically 10% from the measured ones, and within 25% four times in five, though small ones can be far off."}, "notes": ["The gradients are for atoms at rest. Vzz is the tensor's principal value of largest size. A coupling is the size of eQVzz/h, for the isotope's tabulated quadrupole moment Q (Stone, IAEA, INDC(NDS)-0833, 2021). A site's number counts its element's sites in the structure's order.", "Our tests had no ²H, and no ¹⁴N in a molecule. Where water or a CH₃, NH₃ or NH₄ group turns, a measured coupling is an average, and can be far smaller.", "The remaining notes are on the crystal's structure and ground state.", "In a crystal of molecules, the gap in r²SCAN+rVV10 was typically 35 to 45% narrower than by G₀W₀ in our tests."], "caution": "Some of these results are doubtful; see the notes after them.", "values": {"sites": {"C1": {"Vzz_1e21_V_per_m2": 3.29, "asymmetry": 0.39}, "C2": {"Vzz_1e21_V_per_m2": -2.74, "asymmetry": 0.41}, "C3": {"Vzz_1e21_V_per_m2": 2.35, "asymmetry": 0.64}, "C4": {"Vzz_1e21_V_per_m2": 2.81, "asymmetry": 0.97}, "C5": {"Vzz_1e21_V_per_m2": 3.01, "asymmetry": 0.13}, "C6": {"Vzz_1e21_V_per_m2": 2.95, "asymmetry": 0.06}, "C7": {"Vzz_1e21_V_per_m2": 2.77, "asymmetry": 0.11}, "C8": {"Vzz_1e21_V_per_m2": 3.71, "asymmetry": 0.21}, "C9": {"Vzz_1e21_V_per_m2": 3.53, "asymmetry": 0.18}, "C10": {"Vzz_1e21_V_per_m2": 2.4, "asymmetry": 0.41}, "C11": {"Vzz_1e21_V_per_m2": 2.85, "asymmetry": 0.22}, "C12": {"Vzz_1e21_V_per_m2": 2.93, "asymmetry": 0.27}, "C13": {"Vzz_1e21_V_per_m2": 3.15, "asymmetry": 0.14}, "C14": {"Vzz_1e21_V_per_m2": 2.8, "asymmetry": 0.2}, "C15": {"Vzz_1e21_V_per_m2": 2.44, "asymmetry": 0.49}, "C16": {"Vzz_1e21_V_per_m2": 1.01, "asymmetry": 0.94}, "C17": {"Vzz_1e21_V_per_m2": 3.07, "asymmetry": 0.19}, "C18": {"Vzz_1e21_V_per_m2": 3.64, "asymmetry": 0.07}, "H1": {"Vzz_1e21_V_per_m2": 2.77, "asymmetry": 0.07, "isotope": "2H", "quadrupole_coupling_size_MHz": 0.191, "highest_NQR_line_MHz": 0.147}, "H2": {"Vzz_1e21_V_per_m2": 2.89, "asymmetry": 0.07, "isotope": "2H", "quadrupole_coupling_size_MHz": 0.2, "highest_NQR_line_MHz": 0.154}, "H3": {"Vzz_1e21_V_per_m2": 2.77, "asymmetry": 0.06, "isotope": "2H", "quadrupole_coupling_size_MHz": 0.191, "highest_NQR_line_MHz": 0.146}, "H4": {"Vzz_1e21_V_per_m2": 2.79, "asymmetry": 0.05, "isotope": "2H", "quadrupole_coupling_size_MHz": 0.193, "highest_NQR_line_MHz": 0.147}, "H5": {"Vzz_1e21_V_per_m2": 2.89, "asymmetry": 0.06, "isotope": "2H", "quadrupole_coupling_size_MHz": 0.199, "highest_NQR_line_MHz": 0.153}, "H6": {"Vzz_1e21_V_per_m2": 2.86, "asymmetry": 0.06, "isotope": "2H", "quadrupole_coupling_size_MHz": 0.198, "highest_NQR_line_MHz": 0.151}, "H7": {"Vzz_1e21_V_per_m2": 2.69, "asymmetry": 0.04, "isotope": "2H", "quadrupole_coupling_size_MHz": 0.186, "highest_NQR_line_MHz": 0.141}, "H8": {"Vzz_1e21_V_per_m2": 2.81, "asymmetry": 0.07, "isotope": "2H", "quadrupole_coupling_size_MHz": 0.194, "highest_NQR_line_MHz": 0.149}, "H9": {"Vzz_1e21_V_per_m2": 2.87, "asymmetry": 0.06, "isotope": "2H", "quadrupole_coupling_size_MHz": 0.199, "highest_NQR_line_MHz": 0.152}, "H10": {"Vzz_1e21_V_per_m2": 2.87, "asymmetry": 0.07, "isotope": "2H", "quadrupole_coupling_size_MHz": 0.198, "highest_NQR_line_MHz": 0.152}, "H11": {"Vzz_1e21_V_per_m2": 2.76, "asymmetry": 0.06, "isotope": "2H", "quadrupole_coupling_size_MHz": 0.19, "highest_NQR_line_MHz": 0.146}, "H12": {"Vzz_1e21_V_per_m2": 2.81, "asymmetry": 0.04, "isotope": "2H", "quadrupole_coupling_size_MHz": 0.194, "highest_NQR_line_MHz": 0.147}, "H13": {"Vzz_1e21_V_per_m2": 2.87, "asymmetry": 0.03, "isotope": "2H", "quadrupole_coupling_size_MHz": 0.198, "highest_NQR_line_MHz": 0.15}, "O": {"Vzz_1e21_V_per_m2": -14.2, "asymmetry": 0.35, "isotope": "17O", "quadrupole_coupling_size_MHz": 8.78, "highest_NQR_line_MHz": 2.57}, "N1": {"Vzz_1e21_V_per_m2": -9.68, "asymmetry": 0.25, "Vzz_axis": "at 56° to its shortest bond (to C)", "isotope": "14N", "quadrupole_coupling_size_MHz": 4.78, "highest_NQR_line_MHz": 3.89}, "N2": {"Vzz_1e21_V_per_m2": -8.82, "asymmetry": 0.41, "Vzz_axis": "at 90° to its shortest bond (to N)", "isotope": "14N", "quadrupole_coupling_size_MHz": 4.36, "highest_NQR_line_MHz": 3.71}, "N3": {"Vzz_1e21_V_per_m2": -10.5, "asymmetry": 0.49, "Vzz_axis": "at 42° to its shortest bond (to C)", "isotope": "14N", "quadrupole_coupling_size_MHz": 5.19, "highest_NQR_line_MHz": 4.52}}}, "structure": {"cell": {"a": 7.876, "b": 8.436, "c": 10.593, "alpha": 77.14, "beta": 73.96, "gamma": 85.77}, "sites": [["C", "2i", 0.0233, 0.4966, 0.1615], ["C", "2i", 0.028, 0.2304, 0.6152], ["C", "2i", 0.0563, 0.3618, 0.67], ["C", "2i", 0.0834, 0.9902, 0.1941], ["C", "2i", 0.1068, 0.6218, 0.771], ["C", "2i", 0.1227, 0.2163, 0.4884], ["C", "2i", 0.1899, 0.476, 0.5917], ["C", "2i", 0.2133, 0.6075, 0.6475], ["C", "2i", 0.2301, 0.1959, 0.9966], ["C", "2i", 0.2366, 0.0892, 0.1166], ["C", "2i", 0.2532, 0.3307, 0.4111], ["C", "2i", 0.2874, 0.4574, 0.4621], ["C", "2i", 0.3761, 0.2887, 0.9223], ["C", "2i", 0.3906, 0.0735, 0.1613], ["C", "2i", 0.3908, 0.9581, 0.2842], ["C", "2i", 0.4519, 0.063, 0.6612], ["C", "2i", 0.4617, 0.8325, 0.9163], ["C", "2i", 0.4699, 0.7255, 0.0343], ["H", "2i", 0.1118, 0.4855, 0.0648], ["H", "2i", 0.0955, 0.1169, 0.4477], ["H", "2i", 0.1182, 0.7232, 0.8156], ["H", "2i", 0.1116, 0.2005, 0.9629], ["H", "2i", 0.3121, 0.6973, 0.5895], ["H", "2i", 0.3255, 0.3183, 0.3105], ["H", "2i", 0.3328, 0.0916, 0.7345], ["H", "2i", 0.3397, 0.8478, 0.886], ["H", "2i", 0.3719, 0.3713, 0.8287], ["H", "2i", 0.3855, 0.5477, 0.4028], ["H", "2i", 0.3533, 0.6576, 0.0957], ["H", "2i", 0.4239, 0.9507, 0.6354], ["H", "2i", 0.4744, 0.1593, 0.5712], ["O", "2i", 0.059, 0.0001, 0.8336], ["N", "2i", 0.0481, 0.6228, 0.2079], ["N", "2i", 0.1082, 0.8826, 0.3075], ["N", "2i", 0.2562, 0.8665, 0.3524]], "relaxed_in": "r²SCAN+rVV10", "starting_structure": "a measured one from the Crystallography Open Database"}, "ground_state": {"method": "r²SCAN+rVV10", "program": "dft", "energy_above_hull_meV_per_atom": 216, "magnetic_order": "none"}, "notes_on_the_results": {"notes": ["By Löwdin's projections, N1's p orbital along the axis of Vzz holds 1.61 electrons, and the two across it 1.14 each on average; N2's p orbital along the axis of Vzz holds 1.54 electrons, and the two across it 1.13 each on average; N3's p orbital along the axis of Vzz holds 1.57 electrons, and the two across it 1.10 each on average. These counts move charge from anions to cations, so they compare only between sites with like neighbours, and to about 0.03 electron. In our tests such counts followed large changes of a gradient, but not always those of about 10%.", "Where the asymmetry is near 1, Vzz's sign and axis say little."]}, "run_times": {"this_property": ["r²SCAN+rVV10 single point with electric field gradients (70 atoms, 75 k-points): 43 s on 16 vCPUs (Intel Xeon).", "r²SCAN+rVV10 single point (70 atoms, 75 k-points): 70 s on 16 vCPUs (Intel Xeon).", "Together these used 30 vCPU-minutes."]}}